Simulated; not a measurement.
{"formula": "SiC", "space_group": "P6_3mc", "property": "elastic stiffness", "method": {"name": "r²SCAN, from the stresses under strains of about 1% with the atoms relaxed, at 0 K", "program": "dft", "known_error": "In our tests of r²SCAN on semiconductors and insulators without moments, the bulk modulus was typically 6% from the measured one (167 crystals), and the shear modulus 4%, mostly too high (57)."}, "notes": ["The constants are the independent ones, in Voigt's notation, with x along a and y in the plane of a and b.", "The first three moduli are a polycrystal's, as Hill's means of Reuss's and Voigt's bounds, and they give the sound speeds and the Debye temperature. The hydrostatic bulk modulus is a single crystal's, in the limit of zero pressure. The minimum conductivity is Cahill's estimate of what vibrations alone would carry in the same solid fully disordered, at high temperature, and isn't the crystal's.", "An elastically stable crystal can still have unstable vibrations.", "The remaining notes are on the crystal's structure and ground state.", "The gap in r²SCAN is typically 20 to 30% too narrow, by our tests."], "caution": "The crystal's structure or ground state is in some doubt; see the notes after the results.", "structure": {"cell": {"a": 3.079, "c": 20.137}, "sites": [["Si", "2a", 0, 0, 0], ["Si", "2b", "1/3", "2/3", 0.1249], ["Si", "2b", "1/3", "2/3", 0.3751], ["Si", "2b", "1/3", "2/3", 0.75], ["C", "2a", 0, 0, 0.0938], ["C", "2b", "1/3", "2/3", 0.2186], ["C", "2b", "1/3", "2/3", 0.4688], ["C", "2b", "1/3", "2/3", 0.844]], "relaxed_in": "r²SCAN", "starting_structure": "a measured one from the Crystallography Open Database"}, "values": {"bulk_modulus_GPa": 228, "shear_modulus_GPa": 203, "young_modulus_GPa": 469, "poisson_ratio": 0.16, "elastically_stable": true, "elastic_constants_GPa": {"C11": 522, "C12": 111, "C13": 52.1, "C33": 575, "C44": 176}, "density_g_per_cm3": 3.22, "hydrostatic_bulk_modulus_GPa": 228, "bulk_modulus_bounds_GPa": [228, 228], "shear_modulus_bounds_GPa": [201, 205], "universal_anisotropy_index": 0.11, "bulk_over_shear_modulus": 1.12, "young_moduli_along_x_y_z_GPa": [495, 495, 567], "linear_compressibilities_along_x_y_z_per_TPa": [1.46, 1.46, 1.47], "longitudinal_sound_speed_km_per_s": 12.4, "transverse_sound_speed_km_per_s": 7.94, "mean_sound_speed_km_per_s": 8.72, "debye_temperature_K": 1192, "minimum_lattice_thermal_conductivity_W_per_m_K": 3.3}, "measured": ["Measured on SiC (3C, F-43m): Debye temperature 1200 K (quoted as acoustic-phonon Debye temperature, approximate).", "Measured on SiC (3C, F-43m): Debye temperature 1200 K.", "Measured on SiC (phase not stated): Poisson's ratio 0.14 (ceramic).", "Measured on SiC (phase not stated): Poisson's ratio 0.16 (ceramic, hot pressed).", "Measured on SiC (α, P63mc): Poisson's ratio 0.19 (ceramic).", "Measured on SiC (hexagonal, P63mc): Young's modulus 400 GPa.", "Measured on SiC (α (hexagonal), P63mc): Young's modulus 440 GPa.", "Measured on SiC (α, P63mc): Young's modulus 440 GPa (particles).", "Measured on SiC (β, F-43m): bulk modulus 220 GPa.", "Measured on SiC (β (cubic), F-43m): bulk modulus 210 GPa.", "Measured on SiC (β (3C), F-43m): bulk modulus 225 GPa (298 K, from elastic constants).", "Measured on SiC (α, P63mc): density 3.17 g/cm³ (ceramic, sintered with B and Al additions, about 99% dense).", "Measured on SiC (α (6H), P63mc): density 3.2 g/cm³.", "Measured on SiC (phase not stated): density 3.21 g/cm³ (300 K).", "Measured on SiC (phase not stated): longitudinal speed of sound 11.6 km/s.", "Measured on SiC (α, P63mc): longitudinal speed of sound 12.06 km/s (ceramic, 1% voids, 3.177 g/cm3).", "Measured on SiC (phase not stated): longitudinal speed of sound 13.06 km/s (approximate).", "Measured on SiC (phase not stated): shear modulus 181 GPa (sublimed, 3.157 g/cm3).", "Measured on SiC (α, P63mc): shear modulus 191 GPa (polycrystal, dynamic resonance).", "Measured on SiC (hexagonal (α)): shear modulus 192 GPa (ceramic, 293 K, high purity, hot-pressed powder).", "Measured on SiC (phase not stated): transverse speed of sound 7485 m/s (ceramic).", "Measured on SiC (phase not stated): transverse speed of sound 7700 m/s (ceramic, hot-pressed).", "Measured on SiC (phase not stated): transverse speed of sound 7640 m/s (ceramic, density 3.1 g/cm3, acoustic microscopy pulse echo)."], "ground_state": {"method": "r²SCAN", "program": "dft", "energy_above_hull_meV_per_atom": 0, "magnetic_order": "none"}, "notes_on_the_results": {"notes": ["The remaining notes are on the crystal's structure and ground state.", "One structure of this formula that might lie lower, SiC (a second form in space group R3m, with 98 atoms in its primitive cell), went uncalculated, so the energy above the hull may be too low."]}, "run_times": {"this_property": ["r²SCAN relaxation in a fixed cell for the elastic constants, 3 runs (16 atoms, 200 k-points): from 6 s (1 step) to 25 s (3 steps) on 4 vCPUs, summing to 54 s.", "r²SCAN relaxation in a fixed cell for the elastic constants, 2 runs (16 atoms, 200 k-points, 4 steps): 12 to 14 s each on 16 vCPUs (Intel Xeon).", "Together these used 11 vCPU-minutes."]}}